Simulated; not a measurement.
{"series": "dissociative adsorption, as the site's atoms change (reaction: Si₂H₆(g) → SiH₃* + SiH₃*; crystal: Si; face: (001)-2×1 with rebonded SB steps; cover of the other sites: H; site: two neighbouring rebonded atoms at a step's foot)", "what_changes": "the site's atoms", "about": "These values are gathered from the members' own records, and the series may have further members that aren't given here. A pair of members is compared in the methods that have both. The methods disagree on it if two put it in opposite orders, each by more than any stated margin, and it's otherwise too close to tell if one is within that margin. Signs are counted likewise. A percentage is null where the mean size is within the margin. Agreement between methods doesn't show that they're right.", "quantities": [{"quantity": "the barrier from the lowest earlier minimum on the surface to the saddle, in eV", "methods_and_checks": ["Plane-wave PAW DFT on slabs in the DFT code, with no zero-point terms. A learned potential proposed the structures, r²SCAN+rVV10 converged them, and any other method is a single point on those. This sort of step missed our check against measurements. Against 3 measured activation energies of hydrides' and HCl's sticking on Si(001) and Ge(001), with zero-point terms added and the lowest of our mechanisms for each, r²SCAN+rVV10 was off by 0.33 eV on average (98% of their mean size), and too low in each. On the same structures the error was 0.26 eV (77%) in HSE06-D3(BJ), 0.21 eV (62%) in rev-vdW-DF2, 0.19 eV (57%) in RPBE. An apparent activation energy of sticking is only a rough measure of the saddle's energy from the gas. RPBE has no dispersion term, so can put a state that dispersion binds, as it does a large adsorbed molecule, far too high. The methods' agreement is therefore also counted without it."], "members": [{"member": "at two neighbouring rebonded atoms at a step's foot (bare Ge and bare Ge)", "r²SCAN+rVV10": 0.29, "HSE06-D3(BJ)": 0.33, "rev-vdW-DF2": 0.33, "RPBE": 0.45}, {"member": "at two neighbouring rebonded atoms at a step's foot (bare Si and bare Ge)", "r²SCAN+rVV10": 0.35, "HSE06-D3(BJ)": 0.36, "rev-vdW-DF2": 0.37, "RPBE": 0.48}, {"member": "at two neighbouring rebonded atoms at a step's foot (bare Si and bare Si)", "r²SCAN+rVV10": 0.27, "HSE06-D3(BJ)": 0.24, "rev-vdW-DF2": 0.11, "RPBE": 0.27}], "agreement": {"margin": 0.03, "all methods but RPBE": {"on_each_member's_sign": {"agree": 3, "disagree": 0}, "on_each_pair's_order": {"agree": 1, "disagree": 0, "too_close_to_tell": 2}}, "all methods": {"on_each_member's_sign": {"agree": 3, "disagree": 0}, "on_each_pair's_order": {"agree": 1, "disagree": 0, "too_close_to_tell": 2}}, "HSE06-D3(BJ) against r²SCAN+rVV10": {"on_each_member's_sign": {"agree": 3, "disagree": 0}, "on_each_pair's_order": {"agree": 1, "disagree": 0, "too_close_to_tell": 2}, "mean_difference": 0.00667, "mean_absolute_difference_as_percent_of_the_mean_size": 8.8, "mean_absolute_difference_in_changes_between_members_as_percent_of_their_mean_size": 87.5}, "rev-vdW-DF2 against r²SCAN+rVV10": {"on_each_member's_sign": {"agree": 3, "disagree": 0}, "on_each_pair's_order": {"agree": 2, "disagree": 0, "too_close_to_tell": 1}, "mean_difference": -0.0333, "mean_absolute_difference_as_percent_of_the_mean_size": 24.2, "mean_absolute_difference_in_changes_between_members_as_percent_of_their_mean_size": 250.0}, "RPBE against r²SCAN+rVV10": {"on_each_member's_sign": {"agree": 3, "disagree": 0}, "on_each_pair's_order": {"agree": 1, "disagree": 0, "too_close_to_tell": 2}, "mean_difference": 0.0967, "mean_absolute_difference_as_percent_of_the_mean_size": 31.9, "mean_absolute_difference_in_changes_between_members_as_percent_of_their_mean_size": 200.0}}}, {"quantity": "the largest rise on the whole way from the reactants to the products, any desorption included, in eV", "methods_and_checks": ["Plane-wave PAW DFT on slabs in the DFT code, with no zero-point terms. A learned potential proposed the structures, r²SCAN+rVV10 converged them, and any other method is a single point on those. This sort of step missed our check against measurements. Against 3 measured activation energies of hydrides' and HCl's sticking on Si(001) and Ge(001), with zero-point terms added and the lowest of our mechanisms for each, r²SCAN+rVV10 was off by 0.33 eV on average (98% of their mean size), and too low in each. On the same structures the error was 0.26 eV (77%) in HSE06-D3(BJ), 0.21 eV (62%) in rev-vdW-DF2, 0.19 eV (57%) in RPBE. An apparent activation energy of sticking is only a rough measure of the saddle's energy from the gas. RPBE has no dispersion term, so can put a state that dispersion binds, as it does a large adsorbed molecule, far too high. The methods' agreement is therefore also counted without it."], "members": [{"member": "at two neighbouring rebonded atoms at a step's foot (bare Ge and bare Ge)", "r²SCAN+rVV10": 0.29, "HSE06-D3(BJ)": 0.33, "rev-vdW-DF2": 0.33, "RPBE": 0.53}, {"member": "at two neighbouring rebonded atoms at a step's foot (bare Si and bare Ge)", "r²SCAN+rVV10": 0.35, "HSE06-D3(BJ)": 0.36, "rev-vdW-DF2": 0.37, "RPBE": 0.48}, {"member": "at two neighbouring rebonded atoms at a step's foot (bare Si and bare Si)", "r²SCAN+rVV10": 0.27, "HSE06-D3(BJ)": 0.24, "rev-vdW-DF2": 0.11, "RPBE": 0.48}], "agreement": {"margin": 0.03, "all methods but RPBE": {"on_each_member's_sign": {"agree": 3, "disagree": 0}, "on_each_pair's_order": {"agree": 1, "disagree": 0, "too_close_to_tell": 2}}, "all methods": {"on_each_member's_sign": {"agree": 3, "disagree": 0}, "on_each_pair's_order": {"agree": 0, "disagree": 1, "too_close_to_tell": 2}}, "HSE06-D3(BJ) against r²SCAN+rVV10": {"on_each_member's_sign": {"agree": 3, "disagree": 0}, "on_each_pair's_order": {"agree": 1, "disagree": 0, "too_close_to_tell": 2}, "mean_difference": 0.00667, "mean_absolute_difference_as_percent_of_the_mean_size": 8.8, "mean_absolute_difference_in_changes_between_members_as_percent_of_their_mean_size": 87.5}, "rev-vdW-DF2 against r²SCAN+rVV10": {"on_each_member's_sign": {"agree": 3, "disagree": 0}, "on_each_pair's_order": {"agree": 2, "disagree": 0, "too_close_to_tell": 1}, "mean_difference": -0.0333, "mean_absolute_difference_as_percent_of_the_mean_size": 24.2, "mean_absolute_difference_in_changes_between_members_as_percent_of_their_mean_size": 250.0}, "RPBE against r²SCAN+rVV10": {"on_each_member's_sign": {"agree": 3, "disagree": 0}, "on_each_pair's_order": {"agree": 0, "disagree": 1, "too_close_to_tell": 2}, "mean_difference": 0.193, "mean_absolute_difference_as_percent_of_the_mean_size": 63.7, "mean_absolute_difference_in_changes_between_members_as_percent_of_their_mean_size": 137.5}}}, {"quantity": "the saddle's energy from the gas, in eV", "methods_and_checks": ["Plane-wave PAW DFT on slabs in the DFT code, with no zero-point terms. A learned potential proposed the structures, r²SCAN+rVV10 converged them, and any other method is a single point on those. This sort of step missed our check against measurements. Against 3 measured activation energies of hydrides' and HCl's sticking on Si(001) and Ge(001), with zero-point terms added and the lowest of our mechanisms for each, r²SCAN+rVV10 was off by 0.33 eV on average (98% of their mean size), and too low in each. On the same structures the error was 0.26 eV (77%) in HSE06-D3(BJ), 0.21 eV (62%) in rev-vdW-DF2, 0.19 eV (57%) in RPBE. An apparent activation energy of sticking is only a rough measure of the saddle's energy from the gas. RPBE has no dispersion term, so can put a state that dispersion binds, as it does a large adsorbed molecule, far too high. The methods' agreement is therefore also counted without it."], "members": [{"member": "at two neighbouring rebonded atoms at a step's foot (bare Ge and bare Ge)", "r²SCAN+rVV10": -0.15, "HSE06-D3(BJ)": -0.32, "rev-vdW-DF2": -0.28, "RPBE": 0.53}, {"member": "at two neighbouring rebonded atoms at a step's foot (bare Si and bare Ge)", "r²SCAN+rVV10": -0.17, "HSE06-D3(BJ)": -0.36, "rev-vdW-DF2": -0.35, "RPBE": 0.47}, {"member": "at two neighbouring rebonded atoms at a step's foot (bare Si and bare Si)", "r²SCAN+rVV10": -0.12, "HSE06-D3(BJ)": -0.35, "rev-vdW-DF2": -0.33, "RPBE": 0.48}], "agreement": {"margin": 0.03, "all methods but RPBE": {"on_each_member's_sign": {"agree": 3, "disagree": 0}, "on_each_pair's_order": {"agree": 0, "disagree": 0, "too_close_to_tell": 3}}, "all methods": {"on_each_member's_sign": {"agree": 0, "disagree": 3}, "on_each_pair's_order": {"agree": 0, "disagree": 0, "too_close_to_tell": 3}}, "HSE06-D3(BJ) against r²SCAN+rVV10": {"on_each_member's_sign": {"agree": 3, "disagree": 0}, "on_each_pair's_order": {"agree": 0, "disagree": 0, "too_close_to_tell": 3}, "mean_difference": -0.197, "mean_absolute_difference_as_percent_of_the_mean_size": 134.1, "mean_absolute_difference_in_changes_between_members_as_percent_of_their_mean_size": 120.0}, "rev-vdW-DF2 against r²SCAN+rVV10": {"on_each_member's_sign": {"agree": 3, "disagree": 0}, "on_each_pair's_order": {"agree": 0, "disagree": 0, "too_close_to_tell": 3}, "mean_difference": -0.173, "mean_absolute_difference_as_percent_of_the_mean_size": 118.2, "mean_absolute_difference_in_changes_between_members_as_percent_of_their_mean_size": 160.0}, "RPBE against r²SCAN+rVV10": {"on_each_member's_sign": {"agree": 0, "disagree": 3}, "on_each_pair's_order": {"agree": 0, "disagree": 0, "too_close_to_tell": 3}, "mean_difference": 0.64, "mean_absolute_difference_as_percent_of_the_mean_size": 436.4, "mean_absolute_difference_in_changes_between_members_as_percent_of_their_mean_size": 160.0}}}, {"quantity": "the adsorption energy, in eV", "methods_and_checks": ["Plane-wave PAW DFT on slabs in the DFT code, with no zero-point terms. A learned potential proposed the structures, r²SCAN+rVV10 converged them, and any other method is a single point on those. This sort of step missed our check against measurements. Against 3 measured activation energies of hydrides' and HCl's sticking on Si(001) and Ge(001), with zero-point terms added and the lowest of our mechanisms for each, r²SCAN+rVV10 was off by 0.33 eV on average (98% of their mean size), and too low in each. On the same structures the error was 0.26 eV (77%) in HSE06-D3(BJ), 0.21 eV (62%) in rev-vdW-DF2, 0.19 eV (57%) in RPBE. An apparent activation energy of sticking is only a rough measure of the saddle's energy from the gas. RPBE has no dispersion term, so can put a state that dispersion binds, as it does a large adsorbed molecule, far too high. The methods' agreement is therefore also counted without it."], "members": [{"member": "at two neighbouring rebonded atoms at a step's foot (bare Ge and bare Ge)", "r²SCAN+rVV10": -0.44, "HSE06-D3(BJ)": -0.64, "rev-vdW-DF2": -0.61, "RPBE": 0.08}, {"member": "at two neighbouring rebonded atoms at a step's foot (bare Si and bare Ge)", "r²SCAN+rVV10": -0.53, "HSE06-D3(BJ)": -0.72, "rev-vdW-DF2": -0.72, "RPBE": -0.02}, {"member": "at two neighbouring rebonded atoms at a step's foot (bare Si and bare Si)", "r²SCAN+rVV10": -0.39, "HSE06-D3(BJ)": -0.59, "rev-vdW-DF2": -0.44, "RPBE": 0.21}], "agreement": {"margin": 0.03, "all methods but RPBE": {"on_each_member's_sign": {"agree": 3, "disagree": 0}, "on_each_pair's_order": {"agree": 3, "disagree": 0}}, "all methods": {"on_each_member's_sign": {"agree": 0, "disagree": 2, "too_close_to_tell": 1}, "on_each_pair's_order": {"agree": 3, "disagree": 0}}, "HSE06-D3(BJ) against r²SCAN+rVV10": {"on_each_member's_sign": {"agree": 3, "disagree": 0}, "on_each_pair's_order": {"agree": 3, "disagree": 0}, "mean_difference": -0.197, "mean_absolute_difference_as_percent_of_the_mean_size": 43.4, "mean_absolute_difference_in_changes_between_members_as_percent_of_their_mean_size": 7.1}, "rev-vdW-DF2 against r²SCAN+rVV10": {"on_each_member's_sign": {"agree": 3, "disagree": 0}, "on_each_pair's_order": {"agree": 3, "disagree": 0}, "mean_difference": -0.137, "mean_absolute_difference_as_percent_of_the_mean_size": 30.1, "mean_absolute_difference_in_changes_between_members_as_percent_of_their_mean_size": 100.0}, "RPBE against r²SCAN+rVV10": {"on_each_member's_sign": {"agree": 0, "disagree": 2, "too_close_to_tell": 1}, "on_each_pair's_order": {"agree": 3, "disagree": 0}, "mean_difference": 0.543, "mean_absolute_difference_as_percent_of_the_mean_size": 119.9, "mean_absolute_difference_in_changes_between_members_as_percent_of_their_mean_size": 64.3}}}, {"quantity": "the reaction energy, in eV", "methods_and_checks": ["Plane-wave PAW DFT on slabs in the DFT code, with no zero-point terms. A learned potential proposed the structures, r²SCAN+rVV10 converged them, and any other method is a single point on those. This sort of step missed our check against measurements. Against 3 measured activation energies of hydrides' and HCl's sticking on Si(001) and Ge(001), with zero-point terms added and the lowest of our mechanisms for each, r²SCAN+rVV10 was off by 0.33 eV on average (98% of their mean size), and too low in each. On the same structures the error was 0.26 eV (77%) in HSE06-D3(BJ), 0.21 eV (62%) in rev-vdW-DF2, 0.19 eV (57%) in RPBE. An apparent activation energy of sticking is only a rough measure of the saddle's energy from the gas. RPBE has no dispersion term, so can put a state that dispersion binds, as it does a large adsorbed molecule, far too high. The methods' agreement is therefore also counted without it."], "members": [{"member": "at two neighbouring rebonded atoms at a step's foot (bare Ge and bare Ge)", "r²SCAN+rVV10": -2.35, "HSE06-D3(BJ)": -2.58, "rev-vdW-DF2": -2.24, "RPBE": -1.62}, {"member": "at two neighbouring rebonded atoms at a step's foot (bare Si and bare Ge)", "r²SCAN+rVV10": -2.52, "HSE06-D3(BJ)": -2.75, "rev-vdW-DF2": -2.46, "RPBE": -1.84}, {"member": "at two neighbouring rebonded atoms at a step's foot (bare Si and bare Si)", "r²SCAN+rVV10": -2.73, "HSE06-D3(BJ)": -2.96, "rev-vdW-DF2": -2.74, "RPBE": -2.12}], "agreement": {"margin": 0.03, "all methods but RPBE": {"on_each_member's_sign": {"agree": 3, "disagree": 0}, "on_each_pair's_order": {"agree": 3, "disagree": 0}}, "all methods": {"on_each_member's_sign": {"agree": 3, "disagree": 0}, "on_each_pair's_order": {"agree": 3, "disagree": 0}}, "HSE06-D3(BJ) against r²SCAN+rVV10": {"on_each_member's_sign": {"agree": 3, "disagree": 0}, "on_each_pair's_order": {"agree": 3, "disagree": 0}, "mean_difference": -0.23, "mean_absolute_difference_as_percent_of_the_mean_size": 9.1, "mean_absolute_difference_in_changes_between_members_as_percent_of_their_mean_size": 0.0}, "rev-vdW-DF2 against r²SCAN+rVV10": {"on_each_member's_sign": {"agree": 3, "disagree": 0}, "on_each_pair's_order": {"agree": 3, "disagree": 0}, "mean_difference": 0.0533, "mean_absolute_difference_as_percent_of_the_mean_size": 2.4, "mean_absolute_difference_in_changes_between_members_as_percent_of_their_mean_size": 31.6}, "RPBE against r²SCAN+rVV10": {"on_each_member's_sign": {"agree": 3, "disagree": 0}, "on_each_pair's_order": {"agree": 3, "disagree": 0}, "mean_difference": 0.673, "mean_absolute_difference_as_percent_of_the_mean_size": 26.6, "mean_absolute_difference_in_changes_between_members_as_percent_of_their_mean_size": 31.6}}}]}